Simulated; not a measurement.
{"reaction": "[Cu(NH₂OH)(H₂O)₅]²⁺ + e⁻ ⇌ [Cu(NH₂OH)(H₂O)₃]⁺ + 2 H₂O", "what": "Reduction of Cu(II) with 1 × hydroxylamine, at a net charge of +2, to Cu(I), with no proton", "ligand": {"name": "hydroxylamine", "as_a_neutral_molecule": "NH₂OH", "SMILES_without_its_movable_protons,_and_with_its_donors_numbered": "[NH2:1][O-:2]"}, "about": "An equilibrium in water at 25 °C and infinite dilution, of the sort that decides what wet etches, cleans and polishes dissolve and keep in solution. A complex here has one central atom, and is given in its lowest form found, with whatever number of bound waters that has. Ions and ligands are crossed to fill series, so many of these species would really precipitate, polymerise or react further, or form too slowly to be seen, and none of that is considered.", "series": ["Reduction of M(II) with 1 × hydroxylamine, at a net charge of +2, to M(I), with no proton", "Reduction of Cu(II) with 1 × L, at a net charge of +2, to Cu(I), with no proton", "Reduction of Cu(II) with n × hydroxylamine, at a net charge of +2, to Cu(I), with no proton", "Reduction of Cu(II) with 1 × hydroxylamine, at a net charge of q, to Cu(I), with no proton"], "method": {"solvent": "There are two models of the water, both inside a continuum. The fuller one gives each solute 12 explicit outer waters, beyond any that are bound to its centre. The other has no outer waters. The continuum has no hydrogen bonds, and hydrates small or highly charged ions too weakly, so without outer waters a reaction that neutralises charge is often too favourable by many powers of ten.", "structures": "The learned potential OrbMol-v2, with a cheap continuum and corrections from DFT, searched the number of bound waters, the donors, the protons' places, the shape and the conformation. The lowest forms were then relaxed in B3LYP-D4 by PySCF, in C-PCM water with SMD's radii, with def2-SVP on H to F, def2-TZVP on heavier atoms (less the main groups' f functions), and diffuse functions on N, chalcogens and halogens. They were ranked by their free energy in ωB97M-V, the main method, less 8 kJ/mol for each bound water, which is our estimate of its gain from outer waters. The lowest was given outer waters, as were any close second and any likely form with one or two more bound waters, which may last only among outer ones. The lowest of those was then taken, by that method and the potential's vibrations, or by DFT's own where those were in doubt. It's used in every method. The model with no outer waters uses the form from which that cluster was begun, which needn't be its own lowest. Except under its clusters, a species is described below as it is with no outer waters.", "outer_waters": "The learned potential searched about 250 arrangements of the outer waters on that form, and B3LYP-D4 relaxed the whole of the likeliest cluster in which the solute keeps its protons and ligands. Its vibrations are from one-sided differences of DFT's forces, less the potential's estimate of their anharmonic error. A solute X has the chemical potential of X(H₂O)₁₂, less that of (H₂O)₁₂ at a twelfth of the liquid's concentration. One minimum so stands for the liquid's many arrangements. Bound waters may come off as it relaxes, which leaves more than 12 outer ones, and those further ones are subtracted at water's own chemical potential. The solute's conformation isn't searched again among the waters, so it may keep an inner hydrogen bond that they would really open. A free ligand, or an ion with only water's ligands, usually has the mean of two or three independent searches. Any CCSD(T) value with outer waters is ωB97M-V's, plus what CCSD(T) changes in the reaction without them, in which each proton is for this counted as H₃O⁺ less H₂O. There is none if a species has another form among the waters.", "free_energies": "All methods share the terms for nuclear motion: a rigid rotor with B3LYP-D4's unscaled harmonic vibrations, from differences of its forces, with Grimme's free-rotor entropy for modes under about 100 cm⁻¹. Small imaginary wavenumbers, which waters' nearly free turns often give, count as real. The terms include the spin's multiplicity and the symmetry number, which for a complex and its clusters is that of its donors on the nearest ideal polyhedron, halved if it's chiral and its ligand isn't. A linear complex has the whole molecule's, if that is larger. Other forms, conformers and orbital degeneracy aren't counted. Solutes are at 1 mol/L, and water is the pure liquid.", "energies": "Final energies are single points by PySCF, in the def2-TZVPD basis with density fitting, in SMD's continuum of water at 25 °C, with SMD18's radii for Br and I and at least 2 Å for each metal. Elements past Kr have def2's scalar-relativistic core potentials, and there is no other relativity, no spin–orbit coupling and no counterpoise correction. The second continuum is C-PCM, with 1.2 times the van der Waals radii (1.32 Å for H, and at least 2.4 Å for metals) and no surface tensions. The values in a vacuum are on the same structures. There most ions with two or more negative charges don't bind their last electrons, which only the basis holds in. ωB97M-V was repeated in def2-QZVPPD, as a check of the basis. Psi4 repeated ωB97M-V as a second code, with PCMSolver's IEF-PCM on the same spheres, in the median of five tilings. It began from PySCF's orbitals in a small basis, and took from PySCF SMD's surface tensions and any core potentials' integrals. Open shells are unrestricted. Several fillings of the centre's open shell were tried where its levels lie close.", "water": "With outer waters, a water molecule's chemical potential is the step from (H₂O)₁₂ to (H₂O)₁₃, by the means of about 16 searches of each. Without them, it's that of one molecule in the continuum, at 55.34 mol/L.", "protons": "With outer waters, the proton's chemical potential is calculated, as the step from (H₂O)₁₂ to H⁺(H₂O)₁₂. Without them it isn't calculated: its hydration free energy is −1112.5 kJ/mol, which Tissandier and colleagues derived from measurements (as given by Kelly, Cramer and Truhlar, J. Phys. Chem. B 111, 408).", "electrons": "The electron is at the standard hydrogen electrode, with H₂ gas at 1 bar calculated in the same method.", "properties": "Charges, spins and Wiberg's bond orders are of ωB97M-V's orbitals in SMD, in intrinsic atomic orbitals that are built on the free atoms' Hartree–Fock orbitals. The frontier levels are that calculation's too, where the lowest empty one is often a diffuse state, and the dipole is about the centre of mass.", "tests": "Of 464 species that were searched again with twice the starts, 13 came out over 14 kJ/mol lower with outer waters, which is 2.5 powers of ten in a constant, and 13 as much higher. The largest fall was 25 kJ/mol. Of 925 searches of outer waters on ions that had several, 1 ended over 25 kJ/mol above their middle one, or the lower of two. Such a stray is left out, but wouldn't be noticed in a complex with a ligand, which nearly always has only one. In 189 reactions with no outer waters, ωB97M-V/def2-QZVPPD was 2.9 kJ/mol from the main method on average (4.2% of their free energies' mean size). In 189 reactions with no outer waters, ωB97M-V by Psi4 was 0.9 kJ/mol from the main method on average (1.3% of their free energies' mean size).", "runs": "The runs below include those on rival forms, whose warnings needn't apply to the forms that are used."}, "results": [{"model": "with 12 outer waters", "equation": "[Cu(NH₂OH)(H₂O)₅]²⁺ + e⁻ ⇌ [Cu(NH₂OH)(H₂O)₃]⁺ + 2 H₂O", "known_error": "Against 76 potentials that were measured, or follow from measured constants, ωB97M-V's values with 12 outer waters were 0.20 V off on average (34% of their mean size), with a mean error of +0.12. The other methods' average misses were: PBE0-D3(BJ) 0.19, r²SCAN-D4 0.31, CCSD(T) 0.08 (on 12). Between like-charged cases that differ only in the ion or the ligand, the 104 changes were off by 35% of their measured mean size, and 96% of the 83 of 0.2 V or more had the right sign. Within one oxidation state, the 46 changes were off by 14% of their measured mean size, and 100% of the 35 of 0.2 V or more had the right sign. The check of ωB97M-V, whose marks were 0.3 V, 50% and 85%, was passed. For the 13 with this case's charges, the mean error was +0.08, with a standard deviation of 0.17. For the 12 with this ion, the mean error was −0.09, with a standard deviation of 0.09. Too few have this ligand to give an error for those.", "scatter": "Independent searches of one solute's outer waters scatter by about 6 kJ/mol, which here is a standard deviation of about 0.08 in the value.", "standard potential against the hydrogen electrode, in V": {"ωB97M-V": 0.29, "PBE0-D3(BJ)": 0.38, "r²SCAN-D4": 0.11}, "agreement": "The 3 methods agree in sign, and span 0.27, or 93% of ωB97M-V's value. They share the structures and the model of the water, whose errors aren't in that spread."}, {"model": "with no outer waters", "equation": "[Cu(NH₂OH)(H₂O)₅]²⁺ + e⁻ ⇌ [Cu(NH₂OH)(H₂O)₃]⁺ + 2 H₂O", "known_error": "Against 76 potentials that were measured, or follow from measured constants, ωB97M-V's values with no outer waters were 0.47 V off on average (83% of their mean size), with a mean error of +0.43. The other methods' average misses were: PBE0-D3(BJ) 0.36, r²SCAN-D4 0.27, LC-ωPBE-D3(BJ) 0.44, CCSD(T) 0.29 (on 12). Between like-charged cases that differ only in the ion or the ligand, the 104 changes were off by 29% of their measured mean size, and 99% of the 83 of 0.2 V or more had the right sign. Within one oxidation state, the 46 changes were off by 18% of their measured mean size, and 100% of the 35 of 0.2 V or more had the right sign. The check of ωB97M-V, whose marks were 0.3 V, 50% and 85%, was missed. For the 13 with this case's charges, the mean error was +0.54, with a standard deviation of 0.17. For the 12 with this ion, the mean error was +0.38, with a standard deviation of 0.18. Too few have this ligand to give an error for those.", "standard potential against the hydrogen electrode, in V": {"ωB97M-V": 0.72, "PBE0-D3(BJ)": 0.52, "r²SCAN-D4": 0.33, "LC-ωPBE-D3(BJ)": 0.76}, "agreement": "The 4 methods agree in sign, and span 0.43, or 60% of ωB97M-V's value. They share the structures and the model of the water, whose errors aren't in that spread.", "in_another_continuum": {"ωB97M-V in C-PCM": 0.92}, "repeats": {"ωB97M-V": 0.719, "ωB97M-V/def2-QZVPPD": 0.661, "ωB97M-V by Psi4": 0.722}}], "free_energy's_parts_kJ_per_mol, with H₂ as the reductant": {"ωB97M-V energy in a vacuum": 552.3, "ωB97M-V SMD solvation": 579.1, "the protons' cited hydration": -1112.5, "B3LYP-D4 nuclear motion, with spin and symmetry": -88.2, "total with no outer waters": -69.4, "ωB97M-V change to the model with outer waters": 41.1, "total with 12 outer waters": -28.3}, "species": [{"species": "[Cu(NH₂OH)(H₂O)₅]²⁺", "spin": "doublet", "spins_tried": ["doublet"], "ωB97M-V_⟨S²⟩": 0.752, "coordination_number": 6, "shape": "octahedral", "opposite_each_other": ["H₂O and H₂O", "H₂O and H₂O", "H₂O and amine N of NH₂OH"], "bonds_to_the_centre": [{"donor": "amine N of NH₂OH", "B3LYP-D4_lengths_Å": [2.009], "ωB97M-V_bond_orders": [0.28]}, {"donor": "H₂O", "B3LYP-D4_lengths_Å": [2.014, 2.08, 2.083, 2.269, 2.367], "ωB97M-V_bond_orders": [0.17, 0.15, 0.15, 0.08, 0.06]}], "ωB97M-V_charges_e": {"Cu": 1.43, "NH₂OH": 0.12, "H₂O, on average": 0.09}, "ωB97M-V_spin_on_the_centre": 0.77, "the_ligands'_movable_protons_are_on": {"O on N": 1}, "most_positive_proton": {"on": "O", "ωB97M-V_charge_e": 0.443, "B3LYP-D4_bond_length_Å": 0.973}, "ωB97M-V_levels_eV": {"highest filled": -10.928, "lowest empty": -1.039}, "ωB97M-V_dipole_D": 5.02, "ωB97M-V_SMD_solvation_energy_kJ_per_mol": -919.3, "B3LYP-D4_zero_point_energy_kJ_per_mol": 435.8, "symmetry_number": 4, "searched": {"relaxations by the learned potential": 528, "constitutions ranked by DFT": 50, "forms that DFT began to relax": 10}, "other_forms": [{"form": "[Cu(NH₂OH)(H₂O)₄]²⁺", "spin": "doublet", "shape": "square pyramidal", "donors": {"amine N of NH₂OH": 1, "H₂O": 4}, "the_ligands'_movable_protons_are_on": {"O on N": 1}, "free_energy_above_it_with_no_outer_waters_kJ_per_mol": {"ωB97M-V": 7.2, "PBE0-D3(BJ)": 6.6, "r²SCAN-D4": 11.0, "LC-ωPBE-D3(BJ)": 3.1}}], "B3LYP-D4_harmonic_wavenumbers_cm⁻¹": "24i 28 70 76 84 95 100 107 116 119 128 172 173 195 217 221 247 252 280 305 332 346 354 378 436 459 476 489 509 631 645 654 663 685 1021 1234 1320 1504 1571 1574 1580 1597 1600 1610 3404 3434 3510 3732 3739 3740 3758 3761 3805 3810 3813 3838 3839", "B3LYP-D4_atoms_Å": "Cu 0.000 0.000 0.000; N -1.787 0.275 -0.877; O -2.684 -0.807 -0.752; H -2.251 1.110 -0.498; H -1.651 0.434 -1.882; O -0.614 1.074 1.675; O 1.747 -0.331 0.945; O 0.580 -1.189 -1.604; O -0.970 -1.908 1.009; O 0.915 1.839 -0.963; H 2.519 0.030 0.475; H 0.134 1.306 2.250; H 0.795 1.896 -1.925; H -0.035 -1.915 -1.807; H -1.149 -1.873 1.963; H 0.565 2.676 -0.619; H -2.268 -1.392 -0.073; H 1.944 -1.272 1.092; H -0.575 -2.780 0.846; H 1.441 -1.617 -1.460; H -1.067 1.915 1.492", "its_clusters_with_outer_waters": [{"hydrogen_bonds_given_to_the_outer_waters": 9, "hydrogen_bonds_taken_from_them": 3, "ωB97M-V_charge_on_them_e": 0.53, "B3LYP-D4_bonds_to_the_centre_Å": {"amine N of NH₂OH": [2.037], "H₂O": [2.011, 2.019, 2.048, 2.402, 2.46]}, "ωB97M-V_chemical_potential_less_that_with_no_outer_waters_kJ_per_mol": -21.3}], "the_first_cluster's_B3LYP-D4_atoms_Å": "Cu 0.000 0.000 0.000; N -1.760 0.752 -0.695; O -2.913 0.057 -0.258; H -1.876 1.731 -0.410; H -1.760 0.731 -1.720; O -0.159 1.239 1.623; O 1.739 -0.707 0.721; O 0.165 -1.072 -1.703; O -1.412 -1.632 1.055; O 1.251 1.742 -1.206; H 2.509 -0.487 0.129; H 0.504 1.003 2.323; H 0.894 2.019 -2.063; H -0.419 -1.878 -1.762; H -1.529 -1.571 2.032; H 1.237 2.541 -0.630; H -2.538 -0.721 0.241; H 1.769 -1.667 0.973; H -1.210 -2.576 0.868; H 1.083 -1.389 -1.913; H -1.062 1.217 2.056; O -1.669 -1.368 3.771; H -2.206 -2.024 4.241; H -0.730 -1.542 4.032; O 1.164 3.526 0.870; H 0.713 4.384 0.889; H 0.524 2.870 1.229; O 3.564 0.310 -0.939; H 4.230 0.791 -0.397; H 2.853 0.962 -1.145; O 3.338 2.815 2.520; H 4.030 2.481 1.910; H 2.634 3.171 1.934; O -0.531 -4.215 0.602; H 0.307 -3.970 1.067; H -0.926 -4.938 1.111; O -2.568 1.044 2.734; H -2.372 0.200 3.200; H -3.093 0.782 1.959; O -1.280 -3.321 -1.899; H -2.237 -3.174 -1.865; H -1.057 -3.752 -1.043; O 2.671 -1.861 -2.387; H 2.926 -2.701 -1.975; H 3.195 -1.177 -1.917; O 1.001 -1.823 4.169; H 1.320 -2.144 5.026; H 1.432 -0.948 4.029; O 5.279 1.704 0.761; H 5.851 2.358 0.328; H 5.889 1.129 1.251; O 1.654 -3.152 1.828; H 2.480 -3.651 1.921; H 1.455 -2.786 2.726; O 1.967 0.532 3.148; H 2.123 0.054 2.302; H 2.512 1.356 3.066"}, {"species": "[Cu(NH₂OH)(H₂O)₃]⁺", "spin": "singlet", "coordination_number": 4, "shape": "irregular, and nearest to seesaw", "opposite_each_other": ["H₂O and amine N of NH₂OH"], "bonds_to_the_centre": [{"donor": "amine N of NH₂OH", "B3LYP-D4_lengths_Å": [1.977], "ωB97M-V_bond_orders": [0.25]}, {"donor": "H₂O", "B3LYP-D4_lengths_Å": [2.006, 2.3, 2.553], "ωB97M-V_bond_orders": [0.16, 0.06, 0.04]}], "ωB97M-V_charges_e": {"Cu": 0.72, "NH₂OH": 0.06, "H₂O, on average": 0.07}, "the_ligands'_movable_protons_are_on": {"O on N": 1}, "most_positive_proton": {"on": "O", "ωB97M-V_charge_e": 0.438, "B3LYP-D4_bond_length_Å": 0.971}, "ωB97M-V_levels_eV": {"highest filled": -8.624, "lowest empty": 0.515}, "ωB97M-V_dipole_D": 4.21, "ωB97M-V_SMD_solvation_energy_kJ_per_mol": -278.6, "B3LYP-D4_zero_point_energy_kJ_per_mol": 300.0, "symmetry_number": 1, "searched": {"relaxations by the learned potential": 528, "constitutions ranked by DFT": 40, "forms that DFT began to relax": 10}, "other_forms": [{"form": "[Cu(NH₂OH)(H₂O)₂]⁺", "spin": "singlet", "shape": "T-shaped", "donors": {"amine N of NH₂OH": 1, "H₂O": 2}, "the_ligands'_movable_protons_are_on": {"O on N": 1}, "free_energy_above_it_with_no_outer_waters_kJ_per_mol": {"ωB97M-V": -5.0, "PBE0-D3(BJ)": -6.3, "r²SCAN-D4": -2.3, "LC-ωPBE-D3(BJ)": -7.4}}, {"form": "[Cu(NH₂OH)(H₂O)]⁺", "spin": "singlet", "shape": "linear", "donors": {"amine N of NH₂OH": 1, "H₂O": 1}, "the_ligands'_movable_protons_are_on": {"O on N": 1}, "free_energy_above_it_with_no_outer_waters_kJ_per_mol": {"ωB97M-V": -4.3, "PBE0-D3(BJ)": -4.9, "r²SCAN-D4": 3.8, "LC-ωPBE-D3(BJ)": -8.6}}], "B3LYP-D4_harmonic_wavenumbers_cm⁻¹": "34 46 63 68 70 85 94 103 181 197 209 222 267 277 292 346 378 406 449 560 583 721 976 1216 1317 1500 1571 1575 1583 1612 3400 3451 3513 3754 3762 3764 3824 3841 3844", "B3LYP-D4_atoms_Å": "Cu 0.000 0.000 0.000; N 1.684 -0.520 -0.896; O 1.797 -0.079 -2.250; H 2.492 -0.120 -0.407; H 1.838 -1.534 -0.912; O 0.115 2.241 0.503; O -0.775 0.759 -2.311; O -1.682 -0.195 1.076; H 0.901 0.282 -2.457; H 0.069 2.416 1.457; H 0.957 2.635 0.224; H -1.406 0.267 -2.860; H -0.994 1.695 -2.445; H -2.197 -1.002 0.918; H -2.310 0.538 0.965", "forms_compared_with_outer_waters": {"about": "Each is from its own search, and as DFT left it. Their free energies are by ωB97M-V and the learned potential's vibrations, and are unsure by about 10 kJ/mol. ", "forms": [{"form": "[Cu(NH₂OH)(H₂O)₃]⁺", "spin": "singlet", "shape": "tetrahedral", "donors": {"amine N of NH₂OH": 1, "H₂O": 3}, "the_ligands'_movable_protons_are_on": {"O on N": 1}, "free_energy_kJ_per_mol": 0}, {"form": "[Cu(NH₂OH)(H₂O)₂]⁺", "spin": "singlet", "shape": "T-shaped", "donors": {"amine N of NH₂OH": 1, "H₂O": 2}, "the_ligands'_movable_protons_are_on": {"O on N": 1}, "free_energy_kJ_per_mol": 9}]}, "its_clusters_with_outer_waters": [{"hydrogen_bonds_given_to_the_outer_waters": 7, "hydrogen_bonds_taken_from_them": 3, "ωB97M-V_charge_on_them_e": 0.29, "B3LYP-D4_bonds_to_the_centre_Å": {"amine N of NH₂OH": [2.01], "H₂O": [2.1, 2.132, 2.5]}, "ωB97M-V_chemical_potential_less_that_with_no_outer_waters_kJ_per_mol": -5.4}], "the_first_cluster's_B3LYP-D4_atoms_Å": "Cu 0.000 0.000 0.000; N 1.454 -0.970 -0.992; O 1.309 -0.889 -2.415; H 2.377 -0.570 -0.781; H 1.512 -1.970 -0.774; O 0.041 1.865 0.965; O -0.985 0.380 -2.266; O -1.739 -0.778 0.956; H 0.419 -0.456 -2.529; H 0.036 1.771 1.954; H 0.892 2.328 0.723; H -1.905 0.032 -2.239; H -1.058 1.348 -2.433; H -2.013 -1.590 0.459; H -2.483 -0.140 0.825; O 2.304 3.040 0.161; H 2.055 3.312 -0.753; H 2.938 2.300 0.020; O 3.897 0.866 -0.547; H 3.743 1.025 -1.513; H 4.859 0.839 -0.433; O 3.021 1.254 -3.105; H 2.395 0.505 -3.004; H 2.476 2.060 -2.954; O -0.001 1.507 3.644; H -0.631 2.096 4.086; H -0.398 0.601 3.714; O -3.716 1.001 0.310; H -3.236 1.868 0.221; H -4.492 1.169 0.865; O -2.527 -2.783 -0.707; H -3.208 -3.391 -0.382; H -3.012 -2.114 -1.244; O -1.000 -1.028 3.565; H -1.338 -1.003 2.635; H -1.776 -1.212 4.115; O -2.129 3.154 0.000; H -1.323 2.756 0.420; H -2.304 4.002 0.472; O 1.540 3.542 -2.464; H 0.555 3.456 -2.523; H 1.761 4.376 -2.905; O -1.145 3.110 -2.496; H -1.723 3.524 -3.154; H -1.577 3.252 -1.611; O -3.560 -0.549 -1.930; H -4.256 -0.426 -2.593; H -3.787 0.043 -1.171; O -2.675 5.547 1.262; H -1.918 6.155 1.249; H -2.882 5.441 2.204"}], "run_times": ["a search by a learned potential (OrbMol-v2, with a cheap continuum), with single points by B3LYP-D4 in C-PCM water in PySCF, 3 runs (3 to 21 atoms): 18 to 345 s each on 8 vCPUs (AMD EPYC, Intel Xeon).", "relaxation of the likeliest forms by B3LYP-D4 in C-PCM water, in PySCF, 4 runs (15 to 21 atoms): 91 to 964 s each on 8 vCPUs (AMD EPYC).", "a search by a learned potential (OrbMol-v2, with a cheap continuum), with single points and forces by B3LYP-D4 in C-PCM water in PySCF, 4 runs (15 to 21 atoms): 126 to 418 s each on 8 vCPUs (AMD EPYC, Intel Xeon).", "relaxation of the likeliest forms by B3LYP-D4 in C-PCM water, in PySCF (3 atoms): 17 s on 4 vCPUs (AMD EPYC).", "vibrations by B3LYP-D4 in C-PCM water, in PySCF, 4 runs (2 to 12 atoms): 5 to 204 s each on 4 vCPUs (AMD EPYC, Intel Xeon).", "def2-TZVPD single points in PySCF, in four functionals in SMD water, and in ωB97M-V also in C-PCM and a vacuum, 11 runs (2 to 21 atoms): 5 to 693 s each on 4 vCPUs (AMD EPYC, Intel Xeon).", "vibrations by B3LYP-D4 in C-PCM water, in PySCF, 3 runs (15 to 21 atoms): 144 to 404 s each on 16 vCPUs (AMD EPYC).", "a search of outer waters by a learned potential (OrbMol-v2, with a cheap continuum), 3 runs (48 to 57 atoms): 567 to 1,263 s each on 32 vCPUs (AMD EPYC).", "relaxation with outer waters by B3LYP-D4 in C-PCM water, in PySCF, 3 runs (48 to 57 atoms): 587 to 1,796 s each on 16 vCPUs (AMD EPYC, Intel Xeon).", "vibrations with outer waters by B3LYP-D4 in C-PCM water, in PySCF, 6 runs (51 to 57 atoms): 1,420 to 2,118 s each on 32 vCPUs (AMD EPYC, Intel Xeon).", "def2-TZVPD single points in PySCF, in three functionals in SMD water (57 atoms): 1,094 s on 32 vCPUs (AMD EPYC).", "def2-TZVPD single points in PySCF, in three functionals in SMD water, 2 runs (48 to 51 atoms): 786 to 1,020 s each on 16 vCPUs (AMD EPYC).", "relaxation by B3LYP-D4 in C-PCM water, in PySCF (2 atoms): 17 s on 4 vCPUs (AMD EPYC).", "ωB97M-V/def2-QZVPPD single point in SMD water, in PySCF (21 atoms): 265 s on 8 vCPUs (AMD EPYC).", "ωB97M-V/def2-QZVPPD single point in SMD water, in PySCF, 3 runs (2 to 15 atoms): 5 to 205 s each on 4 vCPUs (AMD EPYC)."]}